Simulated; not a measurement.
{"formula": "NaCu3Te2", "space_group": "R-3m", "property": "second-order optical susceptibility", "method": {"name": "the symmetry of the structure as r²SCAN relaxed it, within 0.03 Å", "program": "dft", "known_error": "It is exact for that structure, but the relaxation can lose a weak distortion, and can't find one that the starting structure's symmetry forbids."}, "notes": ["The values leave out spin–orbit coupling.", "The remaining notes are on the crystal's structure and ground state.", "r²SCAN puts Cu's and Ag's filled d levels too high, so such a compound's gap is typically 0.6 to 1.1 eV too narrow, and can close.", "With spin–orbit coupling a gap in r²SCAN is usually too narrow, so it needn't be nearer the real one than the gap without."], "values": {"powder_d_pm_per_V": 0.0, "largest_d_with_pump_and_harmonic_polarised_alike_pm_per_V": 0.0}, "structure": {"cell": {"a": 4.246, "c": 23.777}, "sites": [["Na", "3a", 0, 0, 0], ["Cu", "3b", 0, 0, 0.5], ["Cu", "6c", 0, 0, 0.1338], ["Te", "6c", 0, 0, 0.2458]], "relaxed_in": "r²SCAN", "starting_structure": "a calculated one from the Materials Project"}, "ground_state": {"method": "r²SCAN", "program": "dft", "energy_above_hull_meV_per_atom": 59, "magnetic_order": "none"}, "notes_on_the_results": {"notes": ["It is zero, since the crystal has an inversion centre.", "The remaining notes are on the crystal's structure and ground state.", "The crystal's relaxation began in space group R3m with 6 atoms in the primitive cell, and ended within 0.03 Å of the higher symmetry of space group R-3m.", "Another structure of this formula, one from Alexandria in space group C2/m, lies 24 meV per atom below the crystal."]}}